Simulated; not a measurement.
{"formula": "CoAl2Si2", "space_group": "C2/m", "property": "relaxed structure and formation energy", "method": {"name": "r²SCAN", "program": "dft", "known_error": "On alloys and other crystals with few anions or none in our tests, it missed measured formation enthalpies by 0.05 eV per atom and volumes by 1.5% on average. Its competing phases and elements may have used one too. Put on one zero, their energies agreed within 0.13 meV per atom in nine of ten, but about one magnetic run in fifty ended in another state."}, "notes": ["A learned potential took the relaxation's first steps, and DFT finished it. No distortion of lower symmetry was looked for, except any that an order of spins or orbitals brings, so the crystal may be unstable against one.", "The hull is built from a list of measured and predicted phases of these elements, in the same method. Most of those were relaxed by a learned potential and then loosely by DFT, which in a few left the potential's cell as it was.", "In our tests the cohesive energies of 22 transition metals missed by 0.4 eV per atom on average, and a compound carries its elements' errors in proportion.", "The states at the Fermi level are averaged over about 0.1 eV.", "A label such as Al1 counts that element's sites, in the structure's order.", "The formation energy is relative to ferromagnetic fcc Co (lower in r²SCAN than its usual form), fcc Al and diamond Si.", "Our list of phases has no other structure of this formula, so none was compared.", "r²SCAN puts the magnetic metals Cr, Fe and Co too low in energy beside many of their compounds, so one that has been made can seem unstable, most of all where that element is among its competing phases. In our tests, the formation energies of CoSb, Co₂P, Zr₂Co, HfCo₂, FeGe, FeSi and Cr₃Si lay about 0.1 to 0.2 eV per atom above measured ones, but those of Pt's alloys with Cr or Fe (CrPt₃, FePt, FePt₃ and Fe₃Pt) lay about as far below."], "values": {"formation_energy_eV_per_atom": -0.207, "energy_above_hull_meV_per_atom": 75, "cohesive_energy_eV_per_atom": 4.46, "band_gap_eV": 0.0, "states_at_fermi_level_per_eV_per_atom": 0.26, "unenhanced_sommerfeld_coefficient_mJ_per_K2_per_mol_of_atoms": 0.62, "density_g_per_cm3": 4.03, "volume_Å3_per_atom": 13.94, "magnetic_order": "none", "dimensions_of_bonding": 3, "is_polar": false, "nearest_neighbours_Å": {"Co–Si": 2.27, "Co–Al": 2.42}, "neighbours": {"Co": "4 Si (1 at 2.27, 1 at 2.34 and 2 at 2.35 Å) and 5 Al (1 at 2.42, 2 at 2.43 and 2 at 2.57 Å)", "Al1": "3 Co (1 at 2.42 and 2 at 2.57 Å), 7 Si at 2.76 to 2.95 Å and 3 Al at 2.85 Å", "Al2": "2 Co at 2.43 Å, 5 Si at 2.48 to 2.77 Å and 4 Al (3 at 2.85 and 1 at 3.07 Å)", "Si1": "1 Co at 2.27 Å, 6 Al at 2.48 to 2.76 Å and 2 Si at 2.55 Å", "Si2": "3 Co (1 at 2.34 and 2 at 2.35 Å), 3 Si (1 at 2.49 and 2 at 2.66 Å) and 6 Al (2 at 2.77, 2 at 2.82 and 2 at 2.95 Å)"}, "shortest_distances_of_other_pairs_Å": {"Co–Co": 3.68}, "lowest_mixture_of_other_formulas": [{"formula": "Co6Al11Si6", "space_group": "P2_1/c", "share_of_atoms": 0.719, "formation_energy_eV_per_atom": -0.366}, {"formula": "Si", "share_of_atoms": 0.212}, {"formula": "Co2Al9", "space_group": "P2_1/c", "share_of_atoms": 0.069, "formation_energy_eV_per_atom": -0.283, "structure_is_from": "the Materials Project"}], "energy_above_that_mixture_meV_per_atom": 75}, "structure": {"cell": {"a": 8.423, "b": 3.675, "c": 9.063, "beta": 96.22}, "sites": [["Co", "4i", 0.1916, 0, 0.3148], ["Al", "4i", 0.0963, 0, 0.6924], ["Al", "4i", 0.4111, 0, 0.8432], ["Si", "4i", 0.2944, 0, 0.0931], ["Si", "4i", 0.3617, 0, 0.5362]], "relaxed_in": "r²SCAN", "before_relaxation": {"source": "a calculated one from the Alexandria database", "space_group": "C2/m", "cell": {"a": 8.497, "b": 3.697, "c": 9.143, "beta": 96.37}, "sites": [["Co", "4i", 0.1919, 0, 0.3143], ["Al", "4i", 0.0961, 0, 0.6906], ["Al", "4i", 0.4137, 0, 0.8436], ["Si", "4i", 0.2928, 0, 0.0913], ["Si", "4i", 0.3627, 0, 0.5356]]}}, "notes_on_the_results": {"notes": ["The relaxed crystal is itself among the listed phases, one from Alexandria.", "No lower state came from starting with parallel or opposed spins.", "Its electrons could fill whole bands, but these overlap the next by at least 1.41 eV."]}, "run_times": {"relaxation_and_ground_state": ["The learned potential PET-OMat, first guess at the structure, which DFT may not use (10 atoms): 8 s on 4 vCPUs (AMD EPYC).", "r²SCAN single point, 3 runs (10 atoms): from 7 s (240 k-points, light settings) to 11 s (72 k-points, spin-polarised) on 4 vCPUs, summing to 25 s.", "r²SCAN single point, 9 runs: from 7 s (10 atoms, 240 k-points, spin-polarised, light settings) to 12 s (20 atoms, 120 k-points, spin-polarised, light settings) on 16 vCPUs (AMD EPYC), summing to 77 s.", "r²SCAN relaxation (10 atoms, 300 k-points, 7 steps): 11 s on 16 vCPUs (AMD EPYC).", "r²SCAN single point with band energies (10 atoms, 384 k-points, bands at 414 k-points): 10 s on 16 vCPUs (AMD EPYC).", "Together these used 28 vCPU-minutes."]}}